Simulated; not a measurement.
{"formula": "AgMnTe2", "space_group": "Ibam", "property": "orbital make-up of the electronic states", "method": {"name": "r²SCAN+rVV10, with Löwdin's projections of the states", "program": "our DFT code", "known_error": "In our tests on 61 crystals, our DFT code and VASP agreed within 0.05 eV on a centre and 1 point on a share nine times in ten, but another choice of orbitals often changes a share by 10 to 60% of itself, and typically moves a centre by 0.1 eV, or by 0.3 for an early metal's d and 0.7 for a metal's p."}, "notes": ["Our DFT code projects the states on free atoms' orbitals, made orthogonal by Löwdin's method, and our own script averages over energy, so counts and shares are approximate.", "A shell's centre is the mean energy of the middle 80% of its filled states, over all its element's atoms, and its marks are the means around their 10% and 90% points. Its count includes its share of the bonds, so a formally empty shell has one too.", "Energies are from the Fermi level, and states are counted down to −12 eV, or −17 for Te 5s and Te 5p. A shell may have gaps between its marks, so its centre is a mean and needn't be a level. Weight in a distant band can pull a mark far out, and the centre too.", "Densities of states are of both spins, and are converged to about 5%, except beside narrow peaks and in dips. Those at the Fermi level are averaged over about 0.1 eV, so beside a steep edge they take in its tail.", "The rest of the states lies in shells that aren't named, such as most elements' outer s, or in no orbital, as between the atoms. Most metals' empty p shells aren't projected on, so their neighbours' counts and shares take in part of that weight.", "These states are calculated without spin–orbit coupling, which would split Te 5p.", "The remaining notes are on the crystal's structure and ground state.", "r²SCAN+rVV10 can give a metal moments that are too large, or that the real one lacks, and can choose the wrong order."], "values": {"filled_shells": {"Ag 4d": {"electrons_per_atom": 9.9, "centre_eV": -4.36, "lower_mark_eV": -5.1, "upper_mark_eV": -2.8}, "Mn 3d": {"electrons_per_atom": 5.5, "centre_eV": -3.26, "lower_mark_eV": -4.5, "upper_mark_eV": -1.3}, "Te 5s": {"electrons_per_atom": 1.9, "centre_eV": -11.18, "lower_mark_eV": -11.7, "upper_mark_eV": -7.3}, "Te 5p": {"electrons_per_atom": 4.6, "centre_eV": -2.56, "lower_mark_eV": -4.9, "upper_mark_eV": -0.7}}, "states_at_the_fermi_level_per_eV_per_atom": 0.3, "mean_states_per_eV_per_atom_in_ranges_from_the_fermi_level": {"−1.5 to 0 eV": 0.72, "−0.3 to 0 eV": 0.35, "0 to 0.3 eV": 0.31, "0 to 1.5 eV": 0.37}, "shares_at_the_fermi_level_percent": {"Te 5p": 76, "Mn 3d": 12, "Ag 4d": 6, "Te 5s": 1, "the rest": 5}, "states_at_the_fermi_level_per_eV_per_atom_of_its_element": {"Ag 4d": 0.072, "Mn 3d": 0.14, "Te 5s": 0.003, "Te 5p": 0.45}}, "structure": {"cell": {"a": 6.003, "b": 11.981, "c": 6.111}, "sites": [["Ag", "4a", 0, 0, 0.25], ["Mn", "4b", 0.5, 0, 0.25], ["Te", "8j", 0.2244, 0.355, 0]], "relaxed_in": "r²SCAN+rVV10", "starting_structure": "a calculated one from the Alexandria database"}, "ground_state": {"method": "r²SCAN+rVV10", "program": "our DFT code", "energy_above_hull_meV_per_atom": 75, "magnetic_order": "ferromagnetic"}, "notes_on_the_results": {"notes": ["Within 1.5 eV of the Fermi level the density of states, per eV and atom and averaged over about 0.1 eV, is highest (1.16) at −0.85 eV. Within 1.5 eV of the Fermi level it is lowest (0.23) at +0.80 eV."]}, "run_times": {"this_property": ["Our DFT code, r²SCAN+rVV10 single point with density of states (8 atoms, 7×7×7 k-mesh, 12×12×12 k-mesh for the density of states, spin-polarised): 91 s on 16 vCPUs (Intel Xeon)."]}}